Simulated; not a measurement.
{"formula": "ErBi2O4Br", "space_group": "P4/mmm", "property": "surface energy and band edges", "of": {"face": "(0 0 1)", "termination": "half a plane of Br, with Bi at 2.16 Å beneath it as cut"}, "method": {"name": "r²SCAN on a slab, with HSE06 for the band edges that are marked so", "program": "our DFT code", "known_error": "In our tests on ten faces, ionisation energies were on average 0.4 eV off in HSE06 and 0.8 in r²SCAN, and up to 1.1 and 1.7 too low (MgO), and seven faces' affinities 0.3 and 0.4 eV off on average, and up to 0.9 and 1.2; the surface energy is untested."}, "notes": ["The cut leaves half of one plane on each side, and a face that ends in a whole plane can have very different values.", "The cut breaks 26.9 Bi–Br (3.48 Å) bonds per nm², for the two new faces together.", "The band edges leave out the 4f levels of Er, which may really lie in the gap and set the ionisation energy or the affinity.", "The slab is bare and stoichiometric. A learned potential (PET-OMat) chose its cut and starting positions, from which r²SCAN relaxed it, with its middle held. A reconstruction may have been missed.", "The remaining notes are on the crystal's structure and ground state.", "Er is calculated as trivalent, with its 4f electrons held in the core, so their moment and levels are left out. Its PAW file is pslibrary's, regenerated with an added f projector that was set by agreement with VASP.", "The gap in r²SCAN is typically 20 to 30% too narrow, by our tests.", "With spin–orbit coupling a gap in r²SCAN is usually too narrow, so it needn't be nearer the real one than the gap without.", "The ground state's values with spin–orbit coupling are our DFT code's without it, plus the changes that VASP finds in r²SCAN, since our DFT code can't add it with our PAW files that hold 4f electrons in the core."], "caution": "The crystal's structure or ground state is in some doubt; see the notes after the results.", "values": {"surface_energy_J_per_m2": 0.36, "ionisation_energy_eV": 6.99, "electron_affinity_eV": 5.13, "ionisation_energy_hse06_eV": 7.37, "electron_affinity_hse06_eV": 5.02, "gap_at_face_eV": 1.86, "tensile_surface_stress_averaged_over_directions_N_per_m": 0.3, "outer_atoms_move_out_from_slab_middle_A": {"Br": -0.27}}, "structure": {"cell": {"a": 3.858, "c": 9.241}, "sites": [["Er", "1a", 0, 0, 0], ["Bi", "2h", 0.5, 0.5, 0.2666], ["O", "4i", 0, 0.5, 0.1464], ["Br", "1b", 0, 0, 0.5]], "relaxed_in": "r²SCAN", "starting_structure": "a measured one from the Crystallography Open Database", "slab": {"atoms": 48, "thickness_A": 27.7, "surface_cell": {"a": 5.46, "b": 5.46, "gamma": 90.0}}}, "ground_state": {"method": "r²SCAN", "program": "our DFT code", "energy_above_hull_meV_per_atom": 0, "magnetic_order_without_4f_moments": "none"}, "notes_on_the_results": {"notes": ["The values leave out spin–orbit coupling, which takes the crystal's gap from 1.86 to 1.67 eV, and can move both band edges.", "The remaining notes are on the crystal's structure and ground state.", "The ground state's band edges weren't searched for again with spin–orbit coupling, so its gap with that may be too wide."]}, "run_times": {"this_property": ["The learned potential PET-OMat, first guess at the structure, which DFT may not use (8 atoms): 9 s on 4 vCPUs (AMD EPYC).", "The learned potential PET-OMat, screening and relaxations of candidate slabs, 2 runs (at most 128 atoms): 46 s (1 face) and 4.7 min (14 faces) on 16 vCPUs (AMD EPYC).", "Our DFT code, r²SCAN relaxation in a fixed cell, 4 runs (cell with vacuum): from 24 s (48 atoms, 9 k-points, 2 steps) to 68 s (48 atoms, 10 k-points, 7 steps) on 16 vCPUs (Intel Xeon), summing to 2.8 min.", "Our DFT code, r²SCAN single point, 6 runs: from 10 s (8 atoms, 108 k-points) to 69 s (32 atoms, 12 k-points, cell with vacuum) on 4 vCPUs (Intel Xeon), summing to 3.2 min.", "Our DFT code, r²SCAN single point, 2 runs (48 atoms, cell with vacuum): 26 s (16 k-points) and 27 s (12 k-points) on 16 vCPUs (Intel Xeon).", "Our DFT code, r²SCAN single point with band energies, 2 runs (48 atoms, cell with vacuum): 36 s (16 k-points, bands at 17 k-points) and 58 s (12 k-points, bands at 21 k-points) on 16 vCPUs (Intel Xeon).", "Our DFT code, r²SCAN single point with band energies, 2 runs (8 atoms, bands at 1 k-point): 6 s (72 k-points) and 6 s (64 k-points) on 4 vCPUs (Intel Xeon).", "Our DFT code, HSE06 single point with band energies (8 atoms, 72 k-points, bands at 2 k-points): 33 s on 16 vCPUs (Intel Xeon).", "Our DFT code, HSE06 single point, 2 runs (32 atoms, cell with vacuum): 3.7 min (9 k-points) and 5.1 min (4 k-points) on 16 vCPUs (Intel Xeon).", "Together these used 5.6 vCPU-hours.", "These runs were for 2 cuts of its faces together."]}}